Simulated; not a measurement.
{"formula": "AgRuO3", "space_group": "Pmmm", "property": "Bader charges", "method": {"name": "r²SCAN, with Bader's analysis of the density", "program": "our DFT code", "known_error": "In our tests on over 100 crystals, our DFT code's and VASP's mean charges of an element differed by 0.01 e in the median, and by about 0.3 e at most, in perchlorates, where our DFT code's match a calculation with all the electrons."}, "notes": ["A Bader charge is not an oxidation state: in a salt it's usually smaller, and in an alloy it also counts how the atoms share the space.", "Our own script averages the atoms' charges, and gives any maximum of the density on a bond between two like atoms of a non-metal or metalloid to those atoms.", "Electrons between the atoms, as in an electride, count as an atom's unless the density has a maximum there.", "The remaining notes are on the crystal's structure and ground state.", "Without a U, r²SCAN can turn an insulating oxide or halide with moments into a metal.", "r²SCAN can give a metal moments that are too large, or that the real one lacks, and can choose the wrong order."], "caution": "The crystal's structure or ground state is in some doubt; see the notes after the results.", "structure": {"cell": {"a": 3.056, "b": 3.669, "c": 5.344}, "sites": [["Ag", "1a", 0, 0, 0], ["Ru", "1h", 0.5, 0.5, 0.5], ["O", "1d", 0.5, 0, 0.5], ["O", "2r", 0, 0.5, 0.2542]], "relaxed_in": "r²SCAN", "starting_structure": "a calculated one from the Alexandria database"}, "values": {"mean_charges_e": {"Ag": 0.82, "Ru": 1.99, "O": -0.93}, "mean_basin_volumes_Å3": {"Ag": 17.1, "Ru": 10.2, "O": 10.9}}, "ground_state": {"method": "r²SCAN", "program": "our DFT code", "energy_above_hull_meV_per_atom": 14, "magnetic_order": "antiferromagnetic"}, "notes_on_the_results": {"notes": ["The remaining notes are on the crystal's structure and ground state.", "The crystal lies 14 meV per atom above another structure of this formula, one from our own calculations in space group R-3c.", "The ground state leaves out spin–orbit coupling, which is strong on Ru, and can change or remove the moments, and with them the order and any gap."]}, "run_times": {"this_property": ["Our DFT code, r²SCAN single point with Bader charges (10 atoms, 768 k-points, spin-polarised): 21 s on 16 vCPUs (Intel Xeon)."]}}